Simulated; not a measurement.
{"formula": "KCoF3", "space_group": "Pm-3m", "property": "dielectric response", "method": {"name": "r²SCAN+U (U = 2.3 eV on Co) finite displacements for the vibrations and the Born charges, by forces and Berry phases, and HSE06 perturbation theory for the electronic permittivity, at 0 K, in its magnetic order and averaged over that order's domains", "program": "dft", "known_error": "In our tests of this method on magnetic insulators in which HSE06 gave a value, most of them with a U, the electronic permittivity was typically 5% from the measured one (12 crystals, whose mean errors reached 10%), and the static one typically 7% (15, many measured at room temperature, whose mean errors reached 21%)."}, "notes": ["Those differ slightly, which adds to the error of any difference between the runs, and can by itself fail a check.", "Perturbation theory here doesn't take r²SCAN with spin, so the electronic permittivity is HSE06's, on the same structure.", "The indices and the reflectance, at normal incidence, hold well below the gap and above the vibrations, and the polarisability is by Clausius and Mossotti's relation.", "Tensors have x along a and y in the plane of a and b, and a Born tensor is that of the atom at its site's listed position, with a row for each direction of the field.", "The listed frequencies are harmonic, at Γ and transverse, with each degenerate set given once. Stability away from Γ wasn't calculated.", "The remaining notes are on the crystal's structure and ground state.", "In our tests on five chlorides and bromides, the gap in r²SCAN with a U was up to 1.5 eV too narrow. We have tested no fluoride, whose gap may be several eV too narrow.", "r²SCAN+U can choose the wrong magnetic order, or give one to a crystal that really has none."], "values": {"static_permittivity": 7.12, "electronic_permittivity": 2.26, "ionic_permittivity": 4.86, "refractive_index": 1.5, "principal_refractive_indices": [1.502, 1.502, 1.502], "birefringence": 0.0, "reflectance_below_the_gap": 0.04, "electronic_polarisability_Å3_per_formula_unit": 4.73, "static_permittivity_tensor": [[7.12, 0, 0], [0, 7.12, 0], [0, 0, 7.12]], "electronic_permittivity_tensor": [[2.26, 0, 0], [0, 2.26, 0], [0, 0, 2.26]], "born_charges_e": [{"site": "K", "mean": 1.19}, {"site": "Co", "mean": 2.24}, {"site": "F", "mean": -1.14, "tensor": [[-1.77, 0, 0], [0, -0.83, 0], [0, 0, -0.83]]}], "infrared_active_frequencies_cm-1": [128, 217, 443], "permittivity_that_each_adds": [2.43, 1.7, 0.73], "other_optical_frequencies_cm-1": [167], "highest_polar_longitudinal_frequency_cm-1": 527}, "measured": ["The measured highest infrared-active phonon that isn't an LO mode is 423 cm⁻¹, at room temperature, by infrared reflectivity, on a single crystal (Dubrovin, thesis, 2021).", "The measured static permittivity is 7.04, at room temperature, by dielectric spectroscopy, on a single crystal (Dubrovin, thesis, 2021).", "The measured electronic permittivity is 2.18, at room temperature, by infrared reflectivity, on a single crystal (Dubrovin, thesis, 2021).", "The measured refractive index is 1.468, on a powder (Swanson et al., NBS Monograph 25, Section 6, 1968).", "A measured frequency includes anharmonicity, which a harmonic one leaves out, and a mode that the measurement doesn't see can lie higher.", "A static permittivity can change greatly with temperature where a phonon is soft.", "An index that is measured with visible or near-infrared light lies above its long-wavelength limit, and the more so the nearer the light is to the gap.", "Measured: electronic permittivity 2.25 (cubic perovskite).", "Measured: highest zone-centre phonon 422.9 cm⁻¹ (infrared reflectivity fit).", "Measured: refractive index 1.475 (at 589 nm).", "Measured: static permittivity 7.01 (infrared reflectivity fit)."], "structure": {"cell": {"a": 4.064}, "sites": [["K", "1a", 0, 0, 0], ["Co", "1b", 0.5, 0.5, 0.5], ["F", "3c", 0, 0.5, 0.5]], "relaxed_in": "r²SCAN+U (U = 2.3 eV on Co)", "starting_structure": "a measured one from the Crystallography Open Database"}, "ground_state": {"method": "r²SCAN+U", "program": "dft", "energy_above_hull_meV_per_atom": 0, "magnetic_order": "antiferromagnetic"}, "notes_on_the_results": {"notes": ["Of the 4.86 that the ions add to the mean permittivity, 2.43 comes from the vibration at 128 cm⁻¹ (kinetic energy 75% K, 14% F and 11% Co), 1.70 from that at 217 cm⁻¹ (65% F and 35% Co) and 0.73 from that at 443 cm⁻¹ (84% F and 16% Co). The polar vibrations' mean frequency, weighted by what each adds and taken over inverse squares, is 160 cm⁻¹.", "The lowest optical vibration's kinetic energy is 75% K, 14% F and 11% Co, and the highest one's 84% F and 16% Co.", "The structure's symmetry forbids piezoelectricity.", "For comparison, the crystal was relaxed again and calculated wholly in PBEsol, with a U of 3.32 eV on Co. Its volume there is 0.5% smaller, and its space group is Imma. Its gap on the k-mesh is then 3.26 eV. That gives a mean electronic permittivity of 2.56 and a static one of 8.33, with the lowest vibration at 35 cm⁻¹. That relaxation, and any run in PBEsol with phonons or Berry phases, count in this record's times, but not in its values."]}, "run_times": {"this_property": ["r²SCAN+U finite-difference Γ-point phonons with their ground state (10 atoms, 4×4×4 k-mesh, spin-polarised): 41 s on 16 vCPUs (AMD EPYC).", "r²SCAN+U single point with Berry-phase polarisation, 5 runs (10 atoms, 4×4×4 k-mesh, spin-polarised): 8 to 25 s each on 4 vCPUs (AMD EPYC), summing to 93 s.", "HSE06 single point (10 atoms, 16 k-points, spin-polarised): 19 s on 16 vCPUs (AMD EPYC).", "HSE06 DFPT permittivity and Born charges with their ground state (10 atoms, 16 k-points, further k-points of its own for the field's response, spin-polarised): 55 s on 16 vCPUs (AMD EPYC).", "PBEsol+U single point (10 atoms, 4×4×4 k-mesh, spin-polarised): 10 s on 4 vCPUs (AMD EPYC).", "PBEsol+U search for the lowest filling of the orbitals, 3 runs (10 atoms, 16 k-points, spin-polarised, light settings): 5 to 47 s each on 4 vCPUs (AMD EPYC), summing to 94 s.", "PBEsol+U single point, 7 runs (10 atoms, spin-polarised): from 7 s (48 k-points, light settings) to 14 s (4×4×4 k-mesh) on 4 vCPUs (AMD EPYC), summing to 70 s.", "PBEsol+U relaxation (10 atoms, 4×4×4 k-mesh, spin-polarised, 5 steps): 24 s on 4 vCPUs (AMD EPYC).", "PBEsol+U relaxation, 2 runs (10 atoms, spin-polarised): 9 s (4×4×4 k-mesh, 4 steps) and 26 s (300 k-points, 2 steps) on 16 vCPUs (AMD EPYC).", "PBEsol+U single point with band energies, 3 runs (10 atoms, 300 k-points, spin-polarised): from 13 s (bands at 15 k-points) to 24 s (bands at 230 k-points) on 16 vCPUs (AMD EPYC), summing to 54 s.", "PBEsol+U DFPT Γ-point phonons, permittivity and Born charges with their ground state (10 atoms, 4×4×4 k-mesh, spin-polarised): 2.6 min on 16 vCPUs (AMD EPYC).", "Together these used 1.9 vCPU-hours."]}}